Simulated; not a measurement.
{"formula": "NiTiO3", "space_group": "R3c", "property": "electric field gradients and quadrupole couplings", "method": {"name": "r²SCAN+U (U = 2.4 eV on Ni and 1.4 eV on Ti)", "program": "our DFT code", "known_error": "In our tests on 74 crystals, none a known magnet or with a U, 83 quadrupole couplings lay typically 10% from the measured ones, but small ones can be far off, and in four salts with nearly degenerate d orbitals Fe's Mössbauer splittings were mostly 1.6 to 3 times too large."}, "notes": ["The gradients are for atoms at rest. Vzz is the tensor's principal value of largest size. A coupling is the size of eQVzz/h, for the isotope's tabulated quadrupole moment Q (Stone, IAEA, INDC(NDS)-0833, 2021).", "The gradient at Ni is less sure than the known error says. In our repeats of gradients over 0.3 × 10²¹ V/m² that passed our other checks, our DFT code's and VASP's sizes differed by over a quarter at 17 of 48 sites of Ni and 12 of 44 of Ir, against 4% of all others.", "The gradients are those of the magnetic state, whose order, uneven filling of the orbitals or slight distortion can give a site a gradient or an asymmetry that the structure's symmetry forbids. Where it makes a site's atoms differ, the largest is given. An NQR line leaves out the hyperfine field of that order, which would split it.", "The remaining notes are on the crystal's structure and ground state.", "In our tests on oxides of divalent Mn or Ni, the gap in r²SCAN with a U was mostly too narrow, by up to 1.8 eV.", "r²SCAN+U can choose the wrong magnetic order, or give one to a crystal that really has none."], "caution": "The crystal's structure or ground state is in some doubt; see the notes after the results.", "values": {"sites": {"Ni": {"Vzz_1e21_V_per_m2": -0.23, "asymmetry": 0.0, "isotope": "61Ni", "quadrupole_coupling_size_MHz": 0.913, "highest_NQR_line_MHz": 0.457}, "Ti": {"Vzz_1e21_V_per_m2": 2.22, "asymmetry": 0.0, "Vzz_axis": "along c", "isotope": "49Ti", "quadrupole_coupling_size_MHz": 13.2, "highest_NQR_line_MHz": 2.84}, "O": {"Vzz_1e21_V_per_m2": -2.96, "asymmetry": 0.77, "isotope": "17O", "quadrupole_coupling_size_MHz": 1.83, "highest_NQR_line_MHz": 0.504}}}, "structure": {"cell": {"a": 5.035, "c": 13.815}, "sites": [["Ni", "6a", 0, 0, 0], ["Ti", "6a", 0, 0, 0.2076], ["O", "18b", 0.0374, 0.3465, 0.2683]], "relaxed_in": "r²SCAN+U (U = 2.4 eV on Ni and 1.4 eV on Ti)", "starting_structure": "a calculated one from the Alexandria database"}, "ground_state": {"method": "r²SCAN+U", "program": "our DFT code", "energy_above_hull_meV_per_atom": 10, "magnetic_order": "antiferromagnetic"}, "notes_on_the_results": {"notes": ["The remaining notes are on the crystal's structure and ground state.", "The crystal lies 10 meV per atom above another structure of this formula, a measured one (COD 9007389) in space group R-3."]}, "run_times": {"this_property": ["Our DFT code, r²SCAN+U single point with electric field gradients (10 atoms, 432 k-points, spin-polarised): 19 s on 16 vCPUs (AMD EPYC)."]}}